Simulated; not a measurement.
{"property": "binding of a point defect to a dislocation", "host": "GaAs", "host_structure": "zinc-blende", "dislocation": "30° Shockley partial", "burgers_vector": "1/6⟨112⟩, 2.31 Å long", "line": "⟨110⟩", "glide_plane": "{111}", "core": "Ga core", "form": "glide set, with its core atoms paired along the line", "defect": "Ga vacancy", "series": ["Substitutes for Ga, and its vacancy, at the 30° Shockley partial (Ga core) in GaAs, by defect", "Ga vacancy at the dislocations of GaAs, by dislocation"], "definition": "The defect's energy in the perfect crystal less that at its best place found at the core, each over the same cell without it, so that a positive value means attraction. The defect is defined by the atoms added and removed, and may take any shape. The main value has the Fermi level at the middle of each method's own gap, and on each side the charge that HSE06 makes stable there, among those found. The cores' own bands keep their filling.", "cell": "A periodic cell of 576 atoms, 16.0 Å long along the line, has two straight dislocations of opposite sign, joined by a ribbon of intrinsic stacking fault. Each lies 19 Å from the nearest other, and the cell was strained to cancel its mean stress, except along the line. The two cores are chemically unlike, and can carry opposite charges, which shifts each one's electrostatic potential. One dislocation takes the defect.", "method": "Plane-wave PAW DFT in our DFT code, at 0 K, with no vibrations or spin–orbit coupling. Every run has a cutoff of 330 eV (the middle of its fade, and below the program's default for many elements), with our DFT code's larger frozen core for As, and Gaussian smearing of 0.01 eV. r²SCAN relaxed the structures, at its own lattice. The values in HSE06 and a dielectric-dependent r²SCAN hybrid (8.6% exact exchange, which is 1/ε∞ in r²SCAN) are single points on those. Each supercell's energy follows our DFT code's search for lower electronic states, magnetic ones included. The reference is a perfect supercell of 576 atoms with the same length along the line. Forces are under 0.02 eV/Å, at the k-point (¼, ¼, ¼). Charged cells have Kumagai and Oba's correction, with r²SCAN's static permittivity (a mean of 13.7), and the two cells are aligned by the potential at the atoms farthest from the cores. A charge counts only where our own test finds its carriers bound to the defect, and not spread through the cell or along a core. A carrier that only a hybrid's own relaxation would trap is missed.", "search": "At the core the learned potential PET-MAD made 62 relaxations, from unlike sites and from random leaps. At each charge of the main search another learned potential relaxed 42 starts. In 192 more in all, a neighbour had filled the vacancy. DFT relaxed 32 structures: the lowest of those and some sites picked for their strain or bonding, and at other charges its own lowest, and some for their likeness to the crystal's best. The perfect crystal was searched likewise, with 21 in DFT.", "known_errors": "This kind of calculation missed its small check against measurements. In Si, r²SCAN binds neutral O 44% and neutral B 90% more strongly than measured, and neutral Au 53% more weakly, though measurements average over sites. A weaker check of sites, mostly against images of nitride alloys, passed with 9 of 10: in eight cases in GaN, AlN and diamond (four from one experiment) r²SCAN puts the solute on the observed side of the core, as its size alone would, and in GaN it picks the dislocation that gathers more Al, but not the one that gathers more Mg. Binding energies in other hosts, and the charge levels, are unchecked. In 15 repeats, a cell with 1.8 times the atoms changed r²SCAN's binding by 0.025 eV (3%) on average, and by up to 0.08 eV (20%) for a charged dopant in GaAs. In 5, a longer line changed it by 0.016 eV (1%) on average. In 29 random cases, two searches from different seeds, one twice as wide and neither with exchanges of atoms, gave main values within 0.05 eV in 25. For a vacancy and an interstitial in SiC they differed by 0.6 and 0.7 eV (19 and 66%). In 6 cases the energy at some charge differed by over 0.1 eV, so the other charges and the levels are less sure. On 67 bindings in 14 semiconductors, r²SCAN in VASP differed by 0.024 eV (2%) on average, and at most by 0.18 eV (43%), for Cu in InP. That leaves out five in which VASP ended in another spin state, and those in which it gave no value. In 58 tests of r²SCAN, PBEsol and RPBE on small cells, these settings gave forces within 0.5% of those at 600 eV with the default cores.", "doubts": ["A charged defect's binding here includes the electrostatic potential of a charged line, which depends on the distance to the other core, and in a real crystal on its screening."], "charge": {"at_the_core": -1, "in_the_perfect_crystal": -2}, "binding_energy_eV": {"r²SCAN": 1.61, "HSE06": 1.79, "dielectric-dependent r²SCAN hybrid": 1.69}, "agreement": "All find attraction. They span 0.18 eV, or 11% of their mean size.", "by_charge": {"+3": {"r²SCAN at the core": "3 As + 1 Ga at 2.04–2.71 Å from the defect's middle, 0.0 μB, but not stable while the clean core is neutral, so the core itself may hold these carriers", "r²SCAN in the perfect crystal": "1 As at 2.26 Å from the defect's middle, 0.0 μB"}, "+2": {"r²SCAN at the core": "3 As at 1.90–2.43 Å from the defect's middle, 1.0 μB, but not stable while the clean core is neutral, so the core itself may hold these carriers", "r²SCAN in the perfect crystal": "1 As + 3 Ga at 2.26–2.70 Å from the defect's middle, 1.0 μB, and metastable, as freeing carriers to a band gains 0.21 eV"}, "+1": {"r²SCAN at the core": "3 As at 1.90–2.44 Å from the defect's middle, 0.0 μB", "r²SCAN in the perfect crystal": "2 Ga + 1 As at 2.00–2.32 Å from the defect's middle, 0.0 μB", "binding_eV": {"r²SCAN": 2.21, "HSE06": 2.23}}, "0": {"r²SCAN at the core": "3 As at 1.92–2.37 Å from the defect's middle, 1.0 μB", "r²SCAN in the perfect crystal": "4 As at 2.26–2.29 Å from the defect's middle, 3.0 μB", "binding_eV": {"r²SCAN": 1.95, "HSE06": 2.22}}, "−1": {"r²SCAN at the core": "3 As at 1.90–2.37 Å from the defect's middle, 0.0 μB", "r²SCAN in the perfect crystal": "4 As at 2.21–2.26 Å from the defect's middle, 0.0 μB", "binding_eV": {"r²SCAN": 1.79, "HSE06": 2.07}}, "−2": {"r²SCAN at the core": "changes the other dislocation's bonds, probably by passing carriers to it", "r²SCAN in the perfect crystal": "4 As at 2.17–2.35 Å from the defect's middle, 1.0 μB"}, "−3": {"r²SCAN at the core": "4 As at 2.16–2.25 Å from the defect's middle, 0.0 μB, and metastable, as freeing carriers to a band gains 0.88 eV", "r²SCAN in the perfect crystal": "4 As at 2.18 Å from the defect's middle, 0.0 μB"}}, "charge_levels": {"about": "Transitions between the charges that count, in eV above the perfect crystal's valence edge, so with no shallow, hydrogen-like ones. HSE06 has only the charges that r²SCAN makes stable, or nearly so, in or near its gap, at the core or in the crystal. The core's are given only within the window in which the clean core stays neutral, as judged by the clean array's bands and by opening a bond to trap two carriers.", "r²SCAN": {"crystal's_gap": 0.96, "in_the_perfect_crystal": {"+1/−1": 0.19, "−1/−2": 0.3, "−2/−3": 0.53}, "window": [0.18, 0.88], "at_the_core": {"+1/−1": 0.4}, "binding_eV_with_the_Fermi_level_at_the_window's_ends": [2.21, 0.86]}, "HSE06": {"crystal's_gap": 1.36, "in_the_perfect_crystal": {"+3/+1": 0.19, "+1/−2": 0.51, "−2/−3": 0.71}, "window": [0.42, 1.27], "at_the_core": {"+1/−1": 0.65}, "binding_eV_with_the_Fermi_level_at_the_window's_ends": [2.23, 0.64]}}, "by_place": {"about": "r²SCAN's binding at each unlike place that it relaxed, with the charge −3 there and in the perfect crystal. It leaves out 3 where the defect didn't hold that charge or the other dislocation changed, which may be lower.", "columns": ["x from the core's middle (Å)", "y", "the clean site's volume (% over the crystal's)", "nearest atoms", "binding (eV)"], "rows": [[11.1, -9.4, 0.0, "4 As at 2.16–2.19 Å from the defect's middle", 0.07, "between the dislocations"], [-3.1, 0.5, 0.2, "4 As at 2.16–2.25 Å from the defect's middle", -0.17], [-1.0, 3.8, -1.4, "4 As at 2.10–2.23 Å from the defect's middle", -0.35]]}, "structures_in_r²SCAN": {"about": "Of the main states. Atoms are given in Å from the middle of the defect, with z along the line, and at the core y normal to {111}. The crystal's nearest neighbours are 2.45 Å apart.", "clean_core": {"period_ang": 8.02, "in_8.02_ang_of_line": {"rings_of_3_4_5_or_7_atoms": {"5": 3}, "atoms_without_their_four_usual_neighbours": {"Ga bonded to 3 As and 1 Ga": 2}}, "shortest_and_longest_bonds_ang": {"Ga–As": [2.41, 2.56], "Ga–Ga": [2.48, 2.48]}, "least_and_greatest_bond_angle_deg": [88, 129]}, "at_the_core": {"ang_from_the_core's_middle": 0.7, "side": "the extra half-plane's (compressed)", "clean_site's_Voronoi_volume_percent_over_the_crystal's": -1.0, "clean_site's_neighbours": {"As": 3, "Ga": 1}, "electron's_potential_energy_at_the_clean_site_over_the_far_atoms'_eV": 0.65, "nearest_atoms": "3 As at 1.90–2.37 Å from the defect's middle", "ang_off_its_site": 0.0, "host_atoms_that_moved_over_0.3_bonds": 0, "moment_added_to_the_cell_muB": 0.0, "charge_correction_eV": 0.05, "atoms": ["As 1.66 -0.91 0.20", "As -0.03 2.02 0.82", "As -1.77 -0.90 1.30", "Ga 0.01 0.00 -3.13", "Ga -3.16 -0.23 -0.62", "Ga -1.13 3.10 -1.00", "Ga 3.20 -0.26 -1.55", "As -2.11 -1.04 -2.74", "Ga 2.94 -0.21 2.23", "Ga 1.78 -3.34 -0.05", "Ga 2.12 3.10 0.64", "As -0.03 2.39 -3.14", "Ga -1.89 -3.33 1.50", "As -3.41 2.22 -0.97", "Ga -1.14 3.06 2.72", "As 3.35 2.23 -1.37", "As -0.60 -4.23 -0.39", "As 2.06 -1.08 -3.69"]}, "in_the_perfect_crystal": {"nearest_atoms": "4 As at 2.17–2.35 Å from the defect's middle", "ang_off_its_site": 0.0, "host_atoms_that_moved_over_0.3_bonds": 0, "moment_added_to_the_cell_muB": 1.0, "charge_correction_eV": 0.22, "atoms": ["As -2.04 -0.75 0.03", "As 0.03 2.18 0.04", "As 1.05 -0.74 -1.77", "As 1.10 -0.78 1.93", "Ga -1.08 3.20 -1.88", "Ga -3.39 -0.05 -1.88", "Ga 0.07 -0.05 -3.90", "Ga -3.43 -0.05 1.89", "Ga -1.10 3.24 1.90", "Ga 3.35 -0.05 -2.03", "Ga 1.16 -3.15 -2.03", "Ga -2.34 -3.15 -0.01", "Ga 2.19 3.25 -0.01", "Ga 1.13 -3.22 1.96", "Ga 3.42 0.01 1.96", "Ga -0.01 0.00 3.96"]}}, "run_times": ["r²SCAN relaxation of the host alone in the dipole's cell, with a search for lower electronic states, in our DFT code (576 atoms): 48 s on one H200.", "a search of a defect's sites and shapes, with the learned potential PET-MAD, 2 runs (576 atoms): 192 to 276 s each on 16 vCPUs (AMD EPYC).", "r²SCAN relaxation of the defect in the dipole's cell, with a search for lower electronic states, in our DFT code, 19 runs (575 atoms): 46 to 251 s each on one H100.", "r²SCAN relaxation of the defect in the dipole's cell, with a search for lower electronic states, in our DFT code, 13 runs (575 atoms): 43 to 283 s each on one H200.", "relaxations with a learned potential, and not DFT, 25 runs (575 atoms): 3 to 13 s each on one shared H100.", "HSE06 single point of the defect in the dipole's cell, with a search for lower electronic states, in our DFT code, 5 runs (575 atoms): 98 to 254 s each on one H100.", "HSE06 single point of the host alone in the dipole's cell, with a search for lower electronic states, in our DFT code (576 atoms): 93 s on one H100.", "r²SCAN relaxation of carriers that the clean core traps, in the dipole's cell, with a search for lower electronic states, in our DFT code, 2 runs (576 atoms): 45 to 261 s each on one H200.", "HSE06 single point of carriers that the clean core traps, in the dipole's cell, with a search for lower electronic states, in our DFT code (576 atoms): 93 s on one H200.", "dielectric-dependent r²SCAN hybrid single point of the defect in the dipole's cell, with a search for lower electronic states, in our DFT code (575 atoms): 128 s on one H100.", "dielectric-dependent r²SCAN hybrid single point of the host alone in the dipole's cell, with a search for lower electronic states, in our DFT code (576 atoms): 113 s on one H200.", "r²SCAN relaxation of the host alone in the perfect supercell, with a search for lower electronic states, in our DFT code (576 atoms): 41 s on one H100.", "r²SCAN relaxation of the defect in the perfect supercell, with a search for lower electronic states, in our DFT code, 8 runs (575 atoms): 42 to 115 s each on one H200.", "r²SCAN relaxation of the defect in the perfect supercell, with a search for lower electronic states, in our DFT code, 13 runs (575 atoms): 47 to 559 s each on one H100.", "HSE06 single point of the defect in the perfect supercell, with a search for lower electronic states, in our DFT code, 5 runs (575 atoms): 97 to 410 s each on one H100.", "HSE06 single point of the host alone in the perfect supercell, with a search for lower electronic states, in our DFT code (576 atoms): 87 s on one H200.", "HSE06 single point of the defect in the perfect supercell, with a search for lower electronic states, in our DFT code (575 atoms): 87 s on one H200.", "dielectric-dependent r²SCAN hybrid single point of the defect in the perfect supercell, with a search for lower electronic states, in our DFT code (575 atoms): 150 s on one H100.", "dielectric-dependent r²SCAN hybrid single point of the host alone in the perfect supercell, with a search for lower electronic states, in our DFT code (576 atoms): 114 s on one H200.", "HSE06 single point of the defect in the dipole's cell, with a search for lower electronic states, in our DFT code (575 atoms): 93 s on one H200."]}